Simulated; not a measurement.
{"formula": "Tl3VF6", "space_group": "R-3m", "property": "band gap and magnetic moments under pressure", "method": {"name": "r²SCAN+U (U = 1 eV on V), from cells of slightly less and more volume with the shape and atoms relaxed, at 0 K", "program": "dft", "known_error": "In our tests of r²SCAN on nine mostly stiff crystals without moments, the gap's dE/d ln V was on average 1.0 eV from the measured one and its dE/dP 7 meV per GPa, though a soft crystal's error per GPa can be many times that, and those tests say nothing of a magnet's slopes."}, "notes": ["The slopes leave out spin–orbit coupling, which can change them.", "The remaining notes are on the crystal's structure and ground state.", "In our tests on five chlorides and bromides, the gap in r²SCAN with a U was up to 1.5 eV too narrow. We have tested no fluoride, whose gap may be several eV too narrow.", "r²SCAN+U can choose the wrong magnetic order, or give one to a crystal that really has none.", "With a U, an order of the d orbitals can distort a crystal far more than it really does."], "caution": "Some of these results are doubtful; see the notes after them.", "values": {"gap_slope_with_pressure_meV_per_GPa": -8.6, "gap_slope_with_log_volume_eV": 0.24, "least_direct_gap_slope_with_log_volume_eV": 0.1, "log_moment_slope_with_log_volume": 0.01, "hydrostatic_bulk_modulus_GPa": 28.1}, "structure": {"cell": {"a": 6.021, "c": 18.476}, "sites": [["Tl", "3a", 0, 0, 0], ["Tl", "6c", 0, 0, 0.2198], ["V", "3b", 0, 0, 0.5], ["F", "18h", 0.1562, 0.8438, 0.5578]], "relaxed_in": "r²SCAN+U (U = 1 eV on V)", "starting_structure": "a calculated one from the Materials Cloud three-dimensional crystals database, as copied in the data set Massive Atomic Diversity"}, "ground_state": {"method": "r²SCAN+U", "program": "dft", "energy_above_hull_meV_per_atom": 3, "band_gap_eV": 1.86, "band_gap_with_spin_orbit_eV": 1.83, "magnetic_order": "ferromagnetic", "kind_of_order_is_decided_in_this_method": false}, "notes_on_the_results": {"notes": ["With 2% less and more volume (steps of 0.02 in ln V), and the shape and atoms relaxed, in the same magnetic order, the pressure changes by +0.60 and −0.53 GPa, which is a bulk modulus of 28.1 GPa. Each 1% of volume changes a by 0.29% and c by 0.41%.", "The r²SCAN+U gap changes by −5 meV when squeezed and by +5 meV when stretched, so dE/d ln V is 0.24 eV and dE/dP is −8.6 meV per GPa.", "The least direct gap changes by −2 meV when squeezed and by +2 meV when stretched, so its dE/d ln V is 0.10 eV and its dE/dP is −3.4 meV per GPa.", "The integral of the spin density's size, which is 0.21 μB per atom, changes by −0.01% when squeezed and by +0.01% when stretched, so d ln m/d ln V is 0.01. The net moment doesn't change.", "A slope of under 1 eV in the volume is within the method's error, so even its sign is unsure.", "The remaining notes are on the crystal's structure and ground state.", "The crystal's relaxation moved far from the starting structure.", "The crystal's relaxation began in space group Fm-3m with 10 atoms in the primitive cell, and didn't keep that symmetry.", "The magnetic order is undecided, since the lowest states are too close to rank with confidence."]}, "run_times": {"this_property": ["r²SCAN+U relaxation in a fixed cell, 5 runs (10 atoms, 200 k-points, spin-polarised): from 8 s (1 step) to 15 s (4 steps) on 16 vCPUs (AMD EPYC), summing to 52 s.", "r²SCAN+U single point with band energies, 3 runs (10 atoms, 200 k-points, spin-polarised): from 8 s (bands at 30 k-points) to 12 s (bands at 31 k-points) on 16 vCPUs (AMD EPYC), summing to 29 s.", "Together these used 22 vCPU-minutes."]}}